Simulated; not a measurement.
{"step": "AlCl2I* → AlClI* + Cl*", "face": "Al₃Ta(110)", "about": "Part of a network of reactions for the thermal atomic layer deposition of Al3Ta on itself. The slab was cut from the crystal at rev-vdW-DF2's lattice (a = 3.846, c = 8.550 Å), and is 8.1 Å thick, with its lowest 57% of atoms held and Al outermost. In rev-vdW-DF2 it had the lowest surface energy of 23 endings of 9 low-index faces that aren't polar, each in its smallest cell, at chemical potentials midway between those of the film's equilibria with its two neighbouring solids. In rev-vdW-DF2's tests of this slab with Cl, CO and an adatom, a finer k-mesh than the energies' moved an energy of adsorption by up to 0.01 eV (0.7%), a wider cell (where the site was the same) by 0.01 eV (0.6%), and more held layers by 0.04 eV (2.3%), where the percentages are of those energies' mean size.", "method": "Plane-wave PAW DFT in our DFT code. rev-vdW-DF2 made the structures and vibrations, from starts that learned potentials proposed, and r²SCAN+rVV10, optB88-vdW and RPBE are single points on those structures. optB88-vdW is close kin to rev-vdW-DF2, so their agreement shows little, and RPBE has no dispersion, so it binds large fragments too weakly. A star marks what is adsorbed. Each fragment is alone in its cell on a clean face, where a film that grows is crowded and rough. Energies are electronic, with no zero-point energy unless they say so. The slab is Al66Ta18, with its lowest 48 atoms held, in a cell of 1.40 nm² by 25 Å, with a dipole correction. Its k-mesh is 2×2 shifted for structures and 3×3 for energies, which are extrapolated from a Gaussian smearing of 0.2 eV. Each energy had a search for lower electronic states. rev-vdW-DF2's also tested for a magnet, and the other methods have spin only where it found one. Wavenumbers are with the slab held still, so by the reduced mass the stretch of a bond to one of its atoms is too low, by up to about half where that atom is much the lighter. Reactants and products are each at their lowest found, and apart, from runs that aren't among those timed here. Free molecules and solids were relaxed in rev-vdW-DF2 too, in cells and meshes of their own, and each method has one cutoff for them and the slab. Atoms count as bonded within 1.22 times the sum of their covalent radii plus 0.1 Å, and hollows of different stacking aren't told apart.", "search": "The learned potential PET-MAD began 18 scans and 40 guesses with the bonds half made, and refined the lowest, which it also tried at 24 other places. Another learned potential climbed from 32 copies of the lowest tops. DFT tried 2 of the lowest paths, and a lower one may exist. Moves between sites and conformers are taken to be faster than the step. One calculator jumped between all these structures, which is the likely cause of any warning on its trajectory's energy.", "known_errors": ["Against 15 barriers of small molecules on Ru, Rh, Ir and NiAl, derived from measurements (three are those of functionals that match molecular beams, one of them RPBE), the mean absolute error was 0.41 eV (46% of the mean size) in rev-vdW-DF2, 0.50 (55%) in r²SCAN+rVV10, 0.35 (39%) in optB88-vdW and 0.16 (18%) in RPBE. On average rev-vdW-DF2 put the 7 from the gas 0.56 eV (77%) too low, the 5 splittings on the surface 0.29 eV (31%) too low and the 3 recombinations 0.28 eV (22%) too high. In rev-vdW-DF2, 29 differences between them of over 0.2 eV (0.87 on average) were 58% off, and 86% had the right sign. So rev-vdW-DF2 missed our pass mark (0.2 eV and 25%, with differences under 50% off and 85% right in sign). RPBE met it. Trends between faces are barely tested. No measured case had a halogen, a precursor or a large ligand, or was on Mo or a silicide.", "In all 26 whole reactions that were checked against tabulated enthalpies (of metal halides, carbonyls and RuO₄), all four methods put the way from the gaseous precursor to the film too far uphill, by a mean 1.6 to 1.9 eV a molecule (47% to 57% of the mean size). Their spread doesn't show this error, and how it's shared among the steps is unknown.", "A random 162 steps were searched again on PET-MAD alone, about three times as hard and from another seed. In rev-vdW-DF2 its top was over 0.1 eV lower (about 14% of a typical barrier) in 24, and that much higher in 11. Only 10 of the lower ones were converged saddles that lead to the products, and those were at most 0.5 eV lower.", "As a test of the program alone, VASP made r²SCAN+rVV10 single points on the same structures for 1099 steps of smaller fragments without spin. Its barriers differed from our DFT code's by a mean 0.004 eV (0.6% of their mean size), and by at most 0.03."], "outcome": "The top is a saddle that was converged on DFT's forces, with a negative curvature along its mode. DFT relaxations from its two sides gave the structures before and after it. Those could stop at 0.05 eV/Å, so either may be a shelf and no true minimum.", "top_above_the_reactants_eV": {"rev-vdW-DF2": 0.48, "r²SCAN+rVV10": 0.55, "optB88-vdW": 0.47, "RPBE": 0.36, "range": "0.19 eV, 41% of their mean size (0.08 eV without RPBE)"}, "top_above_the_free_molecule_eV": {"rev-vdW-DF2": -1.97, "r²SCAN+rVV10": -2.0, "optB88-vdW": -1.95, "RPBE": -1.13, "range": "0.87 eV, 49% of their mean size (0.05 eV without RPBE)", "signs": "agree"}, "reaction_energy_eV": {"rev-vdW-DF2": 0.44, "r²SCAN+rVV10": 0.51, "optB88-vdW": 0.46, "RPBE": 0.34, "range": "0.17 eV, 39% of their mean size (0.07 eV without RPBE)", "signs": "agree"}, "rates": {"about": "By transition-state theory, at kT/h over the highest in free energy of the top and the two sides, with no tunnelling, diffusion or count of equivalent paths. Where two fragments meet, a constant is per site, and is to be multiplied by both coverages. The adsorbate's atoms vibrate harmonically on a rigid slab, with imaginary modes and those under 50 cm⁻¹ raised to that, which understates the entropy of what is loosely bound.", "°C": [200, 300, 400], "forward": {"rev-vdW-DF2_zero_point_change_to_the_top_eV": -0.01, "rev-vdW-DF2_prefactor_over_the_top_at_300_°C_per_s": "8.5e+12", "log10_rate_constant_per_s": {"rev-vdW-DF2": [8.0, 8.8, 9.5], "r²SCAN+rVV10": [7.2, 8.2, 8.9], "optB88-vdW": [8.0, 8.9, 9.5], "RPBE": [9.2, 9.9, 10.4], "range": [2.0, 1.7, 1.5], "range_without_RPBE": [0.8, 0.7, 0.6]}}, "backward": {"rev-vdW-DF2_zero_point_change_to_the_top_eV": 0.0, "rev-vdW-DF2_prefactor_over_the_top_at_300_°C_per_s": "2.4e+12", "log10_rate_constant_per_s": {"rev-vdW-DF2": [12.0, 12.1, 12.1], "r²SCAN+rVV10": [11.9, 12.0, 12.1], "optB88-vdW": [12.3, 12.3, 12.3], "RPBE": [12.2, 12.2, 12.2], "range": [0.4, 0.3, 0.2], "range_without_RPBE": [0.4, 0.3, 0.2]}}, "from_the_gas": {"about": "Of an ideal gas that is trapped at every collision, and then either leaves or takes this step, on 15 sites a nm².", "collisions_per_site_and_s_at_10_Pa": [5400.0, 4900.0, 4500.0], "log10_chance_per_collision": {"rev-vdW-DF2": [0.0, 0.0, 0.0], "r²SCAN+rVV10": [0.0, 0.0, 0.0], "optB88-vdW": [0.0, 0.0, 0.0], "RPBE": [0.0, 0.0, 0.0], "range": [0.0, 0.0, 0.0], "range_without_RPBE": [0.0, 0.0, 0.0]}}}, "in_rev-vdW-DF2": {"apart": {"AlCl2I*": "Al to 4 Al and 1 Ta; Cl to 1 Al (×2)", "AlClI*": "Al to 4 Al and 1 Ta; Cl to 1 Al; I to 1 Al", "Cl*": "Cl to 2 Al"}, "along_the_path": {"before": {"eV_against_the_top_on_the_structures_mesh": -0.47, "parting_Al1–Cl3_Å": 2.34, "bonded": "Al to 4 Al and 1 Ta; Cl to 1 Al (×2)"}, "top": {"eV_against_the_top_on_the_structures_mesh": 0.0, "parting_Al1–Cl3_Å": 5.14, "bonded": "Al to 4 Al and 1 Ta; Cl to 1 Al (×2); I to 1 Al"}, "after": {"eV_against_the_top_on_the_structures_mesh": -0.1, "parting_Al1–Cl3_Å": 5.99, "bonded": "Al to 4 Al and 1 Ta; Cl to 1 Al; Cl to 2 Al; I to 1 Al"}}, "at_the_top": {"bonds_to_the_slab_Å": {"Al1–Ta(s)": [2.6], "Al1–Al(s)": [2.89, 2.95, 2.95, 2.96], "Cl2–Al(s)": [2.62], "Cl3–Al(s)": [2.21], "I4–Al(s)": [3.03]}, "own_bonds_Å": {"Al1–Cl2": 2.23, "Al1–I4": 2.6}, "bader_charge_e": -1.22, "bader_charges_e": {"Al1": 1.14, "Cl2": -0.85, "Cl3": -0.83, "I4": -0.69}, "work_function_eV": {"clean": 4.01, "with_it": 4.53}, "d_band_centre_of_the_bonded_atoms_when_clean_eV": 0.47, "largest_move_of_a_slab_atom_Å": 0.22, "wavenumbers_cm-1": "15i 21 37 53 61 79 108 128 162 275 340 405", "structure_Å": "Al1 0.00 0.00 1.37; Cl2 1.20 1.45 2.56; Cl3 4.47 -2.32 2.37; I4 -1.33 -1.53 3.00; Ta(s) -0.04 -0.02 -1.23; Al(s) -1.45 2.16 -0.03; Al(s) 1.33 -2.22 -0.05; Al(s) 1.37 2.17 0.05; Al(s) -1.45 -2.22 0.05; Al(s) 4.03 -2.17 0.22"}}, "notes": ["No barrier was sought between the gas and its adsorbed state."], "run_times": ["a search for a fragment's poses with the learned potential PET-MAD (88 atoms): 472 s on 16 vCPUs (Intel Xeon).", "a search for a step's saddles with the learned potential PET-MAD (88 atoms): 446 s on 16 vCPUs (AMD EPYC).", "rev-vdW-DF2 search for a saddle and its ends in our DFT code, with the learned potential PET-MAD choosing the steps (88 atoms): 1,784 s on 16 vCPUs (AMD EPYC).", "rev-vdW-DF2 relaxation of a slab in our DFT code (84 atoms): 35 s on 16 vCPUs (AMD EPYC).", "rev-vdW-DF2 single point on a slab in our DFT code, with a search for lower electronic states, 3 runs (84 to 88 atoms): 18 to 490 s each on 16 vCPUs (AMD EPYC, Intel Xeon).", "r²SCAN+rVV10 single point on a slab in our DFT code, with a search for lower electronic states, 2 runs (84 to 88 atoms): 126 to 203 s each on 16 vCPUs (AMD EPYC, Intel Xeon).", "optB88-vdW single point on a slab in our DFT code, with a search for lower electronic states, 2 runs (84 to 88 atoms): 29 to 50 s each on 16 vCPUs (AMD EPYC).", "RPBE single point on a slab in our DFT code, with a search for lower electronic states, 2 runs (84 to 88 atoms): 28 to 40 s each on 16 vCPUs (AMD EPYC).", "searches for saddles and their ends with a learned potential, and not DFT (88 atoms): 20 s on one shared H100.", "rev-vdW-DF2 force constants of an adsorbate by finite differences in our DFT code (88 atoms): 453 s on 16 vCPUs (Intel Xeon)."]}